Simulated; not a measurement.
{"formula": "Ba3PtGa2", "space_group": "C2/c", "property": "orbital make-up of the electronic states", "method": {"name": "r²SCAN, with Löwdin's projections of the states", "program": "our DFT code", "known_error": "In our tests on 61 crystals, our DFT code and VASP agreed within 0.05 eV on a centre and 1 point on a share nine times in ten, but another choice of orbitals often changes a share by 10 to 60% of itself, and typically moves a centre by 0.1 eV, or by 0.3 for an early metal's d and 0.7 for a metal's p."}, "notes": ["Our DFT code projects the states on free atoms' orbitals, made orthogonal by Löwdin's method, and our own script averages over energy, so counts and shares are approximate.", "A shell's centre is the mean energy of the middle 80% of its filled states, over all its element's atoms, and its marks are the means around their 10% and 90% points. Its count includes its share of the bonds, so a formally empty shell has one too.", "Energies are from the Fermi level, and states are counted down to −12 eV, or −17 for Ba 5p, Ga 4s and Ga 4p. A shell may have gaps between its marks, so its centre is a mean and needn't be a level. Weight in a distant band can pull a mark far out, and the centre too.", "Densities of states are of both spins, and are converged to about 5%, except beside narrow peaks and in dips. Those at the Fermi level are averaged over about 0.1 eV, so beside a steep edge they take in its tail.", "The rest of the states lies in shells that aren't named, such as most elements' outer s, or in no orbital, as between the atoms. Most metals' empty p shells aren't projected on, so their neighbours' counts and shares take in part of that weight.", "The empty d shell of Ba is projected on for the shares, and not for the counts.", "The d shell of Ba is wide enough to take in part of the neighbours' states, so its weight at the Fermi level can be too high.", "These states are calculated without spin–orbit coupling, which would split Ba 5p and Pt 5d."], "values": {"filled_shells": {"Ba 5p": {"electrons_per_atom": 6.0, "centre_eV": -14.18, "lower_mark_eV": -14.5, "upper_mark_eV": -13.9}, "Pt 5d": {"electrons_per_atom": 9.3, "centre_eV": -3.0, "lower_mark_eV": -3.5, "upper_mark_eV": -2.3}, "Ga 4s": {"electrons_per_atom": 1.4, "centre_eV": -6.07, "lower_mark_eV": -7.4, "upper_mark_eV": -2.2}, "Ga 4p": {"electrons_per_atom": 2.9, "centre_eV": -1.73, "lower_mark_eV": -6.3, "upper_mark_eV": -0.3}}, "states_at_the_fermi_level_per_eV_per_atom": 0.44, "mean_states_per_eV_per_atom_in_ranges_from_the_fermi_level": {"−1.5 to 0 eV": 0.63, "−0.3 to 0 eV": 0.59, "0 to 0.3 eV": 0.58, "0 to 1.5 eV": 0.82}, "shares_at_the_fermi_level_percent": {"Ba 5d": 52, "Ga 4p": 30, "Pt 5d": 6, "Ga 4s": 1, "the rest": 10}, "states_at_the_fermi_level_per_eV_per_atom_of_its_element": {"Ba 5d": 0.46, "Pt 5d": 0.16, "Ga 4s": 0.016, "Ga 4p": 0.4}}, "structure": {"cell": {"a": 10.643, "b": 11.067, "c": 6.997, "beta": 104.19}, "sites": [["Ba", "4e", 0, 0.0877, 0.25], ["Ba", "8f", 0.1602, 0.392, 0.0609], ["Pt", "4e", 0, 0.7948, 0.25], ["Ga", "8f", 0.167, 0.289, 0.5832]], "relaxed_in": "r²SCAN", "starting_structure": "a calculated one from the Alexandria database"}, "ground_state": {"method": "r²SCAN", "program": "our DFT code", "energy_above_hull_meV_per_atom": 29, "magnetic_order": "none"}, "notes_on_the_results": {"notes": ["Within 1.5 eV of the Fermi level the density of states, per eV and atom and averaged over about 0.1 eV, is highest (1.19) at +1.30 eV. Within 1.5 eV of the Fermi level it is lowest (0.31) at the lower end of that range."]}, "run_times": {"this_property": ["Our DFT code, r²SCAN single point with density of states, 2 runs (12 atoms, 150 k-points, 810-point k-mesh for the density of states): 67 to 72 s each on 16 vCPUs (AMD EPYC).", "Of these, the runs added for the analysis of the shells (methods run: r²SCAN) used 18 vCPU-minutes.", "Of these, the runs added for the analysis of the Fermi level (methods run: r²SCAN) used 19 vCPU-minutes.", "A calculation may also rest on runs that weren't added for it."]}}